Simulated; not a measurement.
{"formula": "K2TeSe2", "space_group": "Cmc2_1", "property": "electric field gradients and quadrupole couplings", "method": {"name": "r²SCAN+rVV10", "program": "dft", "known_error": "In our tests on 74 crystals, 83 quadrupole couplings of various elements lay typically 10% from the measured ones, and within 25% four times in five, though small ones can be far off."}, "notes": ["The gradients are for atoms at rest. Vzz is the tensor's principal value of largest size. A coupling is the size of eQVzz/h, for the isotope's tabulated quadrupole moment Q (Stone, IAEA, INDC(NDS)-0833, 2021). A site's number counts its element's sites in the structure's order.", "Spin–orbit coupling is left out, which can move the gradients at and beside Te. In our tests it moved some heavy elements' by next to nothing, and Bi's in Bi₂Se₃ by over half.", "The remaining notes are on the crystal's structure and ground state.", "Without spin–orbit coupling, a narrow gap in r²SCAN+rVV10 of a compound of Sb, Te, Hg or Tl can be too wide as well as too narrow."], "values": {"sites": {"K1": {"Vzz_1e21_V_per_m2": 0.82, "asymmetry": 0.65, "Vzz_axis": "at 85° to its shortest bond (to Se)", "isotope": "39K", "quadrupole_coupling_size_MHz": 1.2, "highest_NQR_line_MHz": 0.638}, "K2": {"Vzz_1e21_V_per_m2": -0.63, "asymmetry": 0.19, "Vzz_axis": "at 43° to its shortest bond (to Se)", "isotope": "39K", "quadrupole_coupling_size_MHz": 0.923, "highest_NQR_line_MHz": 0.464}, "Te": {"Vzz_1e21_V_per_m2": -94.8, "asymmetry": 0.21}, "Se": {"Vzz_1e21_V_per_m2": 45.5, "asymmetry": 0.12}}}, "structure": {"cell": {"a": 7.807, "b": 10.419, "c": 7.697}, "sites": [["K", "4a", 0, 0.0802, 0], ["K", "4a", 0, 0.3983, 0.1975], ["Te", "4a", 0, 0.2773, 0.6326], ["Se", "8b", 0.2519, 0.1556, 0.3388]], "relaxed_in": "r²SCAN+rVV10", "starting_structure": "a calculated one, made by putting other elements into a structure from the Materials Project or the Crystallography Open Database and relaxing it with the learned potential PET-OMat"}, "ground_state": {"method": "r²SCAN+rVV10", "program": "dft", "energy_above_hull_meV_per_atom": 0, "magnetic_order": "none"}, "run_times": {"this_property": ["r²SCAN+rVV10 single point with electric field gradients (10 atoms, 128 k-points): 46 s on 4 vCPUs (Intel Xeon)."]}}